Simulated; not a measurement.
{"material": "amorphous SiO₂/largely crystalline HfO₂ with an oxide layer of 75% Pr and 25% Gd", "family": "dipole layers between amorphous silica and largely crystalline hafnia", "design": {"dopant": "Pr", "codopant": "Gd", "share": 25}, "added_cations_1e14_per_cm2": {"Gd": 1.81, "Pr": 5.44}, "method": "Learned potentials made this structure. NEP89 quenched the two films, and PET-MAD relaxed them, and then, with every mass set to 25 u, melted the middle of the stack at 5000 K, held it at 3200 K for 4.5 ps, cooled it to 1400 K in 9 ps and then to 100 K, and relaxed it. r²SCAN in VASP at 420 eV (PAW, Γ point, dipole correction) then relaxed it for up to 12 steps, towards 0.12 eV/Å. Atoms tagged 0 stayed where the potentials put them, and those tagged 2 moved as one body. A threshold shift is the vacuum step of a blank, which is the same stack with a layer of HfO₂, less this stack's. The learned potential is poor for open 4f shells, so it melted Y in place of Gd, and only the DFT relaxation tells the two apart. There Gd is trivalent, with its 4f electrons held in the core, so their levels are left out of the gap. The learned potential is poor for open 4f shells, so it melted La in place of Pr, and only the DFT relaxation tells the two apart. There Pr is trivalent, with its 4f electrons held in the core, so their levels are left out of the gap. Our DFT code has no PAW file of Eu, Gd or Yb with 4f in the core, so VASP calculated these cells. The undoped ones are our DFT code's.", "check_against_measurements": "This method missed its check: for six elements, differences between mean shifts were 0.32 V off, where 0.25 was allowed and predicting no change gives 0.44. That supports a large change's direction, and not its size. The other quantities are unchecked. Measured with Gd alone, in other stacks: about −0.35 V from a cap of unknown dose, though +0.11 V without the gate's silicon overlayer (Caraveo-Frescas et al., Applied Physics Letters, 2012). No measured shift was compared for Pr.", "limits": "There is no silicon channel, gate metal or fixed charge, and the layer was put at the interface by hand. The potentials have no explicit long-range electrostatics. PET-MAD's energies favour large dipoles more than r²SCAN's do, so it probably exaggerates differences between layers. The slab's free faces can set its gap. The melt's height is fixed by an assumed volume for each oxide, which the added thickness mostly repeats.", "note": "This is one small glass. Its step scatters from glass to glass by 0.6 to 1.2 V, depending on the layer, so only the mean of many is a prediction. A state's shares are of its weight inside VASP's PAW spheres, and another division would give other shares.", "caution": "Some of these results are doubtful; see the notes after them.", "zero_of_the_shifts": "The blank only adds HfO₂ to HfO₂, which should shift nothing, yet its vacuum step lies 0.26 ± 0.05 V from that of the stack with no layer, for an unknown cause. So the zero of these shifts is unsure by about that much, and those from the blank were mostly more negative than the measured ones.", "threshold_shift_of_all_cells_V": {"mean": -0.551, "standard_error": 0.065, "cells": 128, "mean_from_the_stack_with_no_layer": -0.287}, "r2SCAN": {"vacuum_step_hafnia_less_silica_eV": -1.704, "slab_gap_eV": 4.016, "highest_filled_state_shares": {"O": 0.89, "Si": 0.0, "Hf": 0.07, "Gd": 0.0, "Pr": 0.03}, "lowest_empty_state_shares": {"O": 0.13, "Si": 0.0, "Hf": 0.85, "Gd": 0.01, "Pr": 0.01}, "threshold_shift_V": 0.678, "largest_force_left_eV_per_angstrom": 0.095, "dopants": {"Gd": {"effective_coordination_number": 4.74, "oxygen_bond_angstrom": 2.237, "share_of_its_oxygens_on_Si": 0.1, "share_of_its_oxygens_on_Hf": 0.9}, "Pr": {"effective_coordination_number": 5.65, "oxygen_bond_angstrom": 2.436, "share_of_its_oxygens_on_Si": 0.34, "share_of_its_oxygens_on_Hf": 0.69}}, "Si_O_Si_bridges": 44, "oxygens_on_one_Si": 8, "O_O_bonds": 0}, "structure_from_the_learned_potentials": {"cell_angstrom": [10.5, 10.5, 29.0], "elements": "O Si O Si O O O O O O Si O Si O O O O Si O Si O O O Si O O Si O O O O Si Si Si O O Si O Si O O O O O O O Si Si Si O Si O Si Si O Si O O O O Si O Si Si O O O O O O Si O O Hf O O O O O O O Hf O O Hf O O Hf Hf Hf Hf O O O O O Hf O O O O O Hf O Hf Hf Hf O Hf O Hf Hf O O O Hf O Hf Hf O O O O Hf O O O O O O Hf O O Hf O O Hf O O Hf Hf O O O Gd Pr O O Pr O O Pr Gd O Pr O Pr O Pr O O O O O", "tags": "10001100010110110101101110011001111100011100111000100111100001000000010011211212221112221112221121211221212112211211211221221222211222112112221111111111111111111111", "positions_angstrom": [[1.594, 2.983, 10.085], [8.499, 0.38, 6.295], [6.005, 5.307, 7.887], [9.253, 5.872, 6.83], [6.608, 2.292, 11.818], [6.987, 3.92, 9.787], [2.183, 1.842, 8.076], [8.112, 10.235, 7.738], [0.698, 2.908, 6.155], [6.083, 9.05, 9.219], [9.8, 2.844, 7.002], [8.41, 4.321, 12.032], [1.008, 1.752, 9.179], [5.594, 0.103, 7.269], [3.768, 1.414, 10.707], [8.682, 0.776, 11.919], [1.512, 9.627, 7.744], [6.548, 8.544, 10.695], [10.091, 1.973, 8.339], [9.321, 7.344, 9.672], [4.322, 3.832, 9.719], [7.318, 10.379, 5.283], [6.998, 0.966, 9.634], [3.199, 2.896, 10.57], [6.467, 9.921, 11.62], [7.854, 5.862, 5.998], [1.434, 7.113, 5.981], [1.464, 9.193, 12.009], [2.571, 8.613, 9.73], [1.994, 0.681, 5.715], [9.397, 4.352, 7.369], [1.211, 9.312, 10.426], [9.327, 1.374, 13.332], [1.262, 3.372, 12.908], [8.305, 8.63, 16.743], [5.838, 4.718, 12.116], [5.011, 2.874, 6.08], [5.503, 6.865, 5.78], [4.252, 7.87, 5.788], [9.709, 6.058, 10.582], [5.732, 6.487, 13.95], [0.964, 0.394, 10.058], [9.069, 6.907, 8.093], [4.816, 9.271, 5.072], [10.486, 8.445, 9.815], [5.719, 7.333, 11.36], [6.999, 3.83, 11.395], [2.5, 8.381, 8.136], [2.096, 2.129, 6.471], [8.59, 2.023, 6.273], [5.169, 6.217, 12.439], [5.71, 4.23, 5.499], [5.738, 3.947, 8.763], [9.632, 5.443, 12.087], [8.043, 8.004, 10.414], [7.198, 0.848, 11.253], [0.583, 4.713, 12.314], [1.685, 7.072, 7.6], [0.053, 6.23, 5.862], [9.991, 10.393, 5.989], [1.025, 9.971, 6.214], [5.683, 2.289, 16.607], [6.66, 10.376, 8.45], [6.28, 5.552, 6.286], [3.852, 8.416, 7.254], [5.303, 1.534, 5.198], [3.381, 3.003, 6.046], [5.571, 2.79, 7.625], [1.128, 8.597, 5.386], [2.758, 3.182, 12.211], [5.718, 0.02, 5.645], [2.946, 6.941, 5.295], [10.282, 2.989, 18.519], [5.088, 8.278, 14.725], [6.472, 9.289, 22.108], [4.119, 4.41, 15.619], [0.673, 8.442, 16.076], [6.469, 4.042, 22.11], [8.117, 2.14, 14.119], [8.222, 3.716, 23.921], [8.221, 8.967, 23.921], [4.719, 5.156, 22.403], [9.711, 5.875, 17.941], [9.625, 0.197, 18.012], [10.127, 6.51, 19.778], [9.97, 9.29, 22.105], [1.228, 1.274, 23.868], [8.22, 10.405, 22.395], [8.125, 9.294, 18.572], [2.281, 4.2, 16.138], [6.4, 1.402, 19.811], [9.973, 1.315, 21.914], [4.722, 1.274, 23.868], [2.968, 4.043, 22.11], [2.727, 5.385, 17.954], [0.206, 2.12, 12.789], [4.722, 10.404, 22.396], [4.699, 10.469, 20.16], [1.219, 3.714, 23.928], [2.833, 2.589, 17.288], [6.834, 9.094, 14.388], [6.471, 6.566, 21.918], [2.97, 7.82, 23.5], [4.83, 2.608, 19.633], [2.97, 2.567, 23.495], [3.94, 1.135, 16.136], [9.971, 2.569, 23.496], [1.233, 5.296, 20.344], [2.861, 6.388, 19.752], [1.216, 8.967, 23.922], [1.22, 5.154, 22.403], [9.83, 1.416, 19.625], [6.57, 0.132, 18.216], [2.973, 1.32, 21.908], [1.199, 7.537, 19.035], [4.746, 9.416, 18.347], [4.716, 3.714, 23.924], [6.754, 6.501, 19.813], [2.002, 7.285, 16.993], [9.974, 4.039, 22.109], [8.214, 1.277, 23.865], [1.06, 0.549, 20.169], [1.227, 6.526, 23.872], [1.219, 10.406, 22.395], [2.344, 0.582, 15.075], [2.975, 6.57, 21.916], [2.969, 9.294, 22.113], [9.97, 6.566, 21.918], [8.222, 6.526, 23.874], [4.859, 1.429, 14.308], [8.627, 4.173, 18.058], [6.469, 1.316, 21.909], [4.722, 8.964, 23.921], [6.472, 7.818, 23.5], [7.817, 2.612, 19.194], [1.122, 5.879, 15.814], [9.971, 7.822, 23.497], [5.005, 9.764, 16.294], [8.198, 0.168, 20.285], [6.469, 2.569, 23.493], [8.222, 5.156, 22.401], [4.721, 6.523, 23.878], [8.573, 7.811, 19.835], [3.376, 7.47, 15.611], [2.921, 1.461, 19.548], [2.002, 7.334, 13.419], [8.198, 4.384, 16.146], [3.572, 6.146, 12.421], [9.174, 6.678, 15.663], [6.291, 8.164, 18.854], [3.9, 8.871, 13.347], [6.181, 3.463, 14.599], [0.554, 0.03, 16.16], [6.828, 5.342, 18.227], [3.273, 0.514, 12.761], [3.147, 0.093, 17.866], [7.333, 0.222, 15.621], [1.544, 3.465, 14.485], [4.929, 4.138, 17.926], [8.384, 5.256, 20.266], [3.621, 7.79, 18.465], [4.777, 5.65, 20.156], [9.732, 0.278, 14.484], [9.56, 6.479, 13.315]]}, "structure_after_r2SCAN": {"cell_angstrom": [10.5, 10.5, 29.0], "elements": "O Si O Si O O O O O O Si O Si O O O O Si O Si O O O Si O O Si O O O O Si Si Si O O Si O Si O O O O O O O Si Si Si O Si O Si Si O Si O O O O Si O Si Si O O O O O O Si O O Hf O O O O O O O Hf O O Hf O O Hf Hf Hf Hf O O O O O Hf O O O O O Hf O Hf Hf Hf O Hf O Hf Hf O O O Hf O Hf Hf O O O O Hf O O O O O O Hf O O Hf O O Hf O O Hf Hf O O O Gd Pr O O Pr O O Pr Gd O Pr O Pr O Pr O O O O O", "tags": "10001100010110110101101110011001111100011100111000100111100001000000010011211212221112221112221121211221212112211211211221221222211222112112221111111111111111111111", "positions_angstrom": [[1.633, 3.01, 10.064], [8.499, 0.38, 6.295], [6.005, 5.307, 7.887], [9.253, 5.872, 6.83], [6.778, 2.296, 11.781], [7.057, 3.882, 9.702], [2.183, 1.842, 8.076], [8.112, 10.235, 7.738], [0.698, 2.908, 6.155], [6.133, 9.03, 9.207], [9.8, 2.844, 7.002], [8.539, 4.34, 11.952], [1.014, 1.771, 9.18], [5.594, 0.103, 7.269], [3.863, 1.423, 10.522], [8.8, 0.711, 11.763], [1.512, 9.627, 7.744], [6.626, 8.52, 10.67], [10.091, 1.973, 8.339], [9.397, 7.351, 9.649], [4.349, 3.892, 9.708], [7.318, 10.379, 5.283], [6.99, 0.988, 9.6], [3.252, 2.894, 10.502], [6.525, 9.924, 11.579], [7.854, 5.862, 5.998], [1.434, 7.113, 5.981], [1.607, 9.273, 12.009], [2.612, 8.632, 9.722], [1.994, 0.681, 5.715], [9.397, 4.352, 7.369], [1.272, 9.35, 10.437], [9.507, 1.309, 13.135], [1.377, 3.311, 12.818], [8.694, 8.766, 16.508], [5.963, 4.67, 12.016], [5.011, 2.874, 6.08], [5.503, 6.865, 5.78], [4.252, 7.87, 5.788], [9.837, 6.018, 10.461], [5.92, 6.402, 13.842], [0.99, 0.415, 10.051], [9.069, 6.907, 8.093], [4.816, 9.271, 5.072], [10.55, 8.459, 9.846], [5.815, 7.282, 11.294], [7.145, 3.82, 11.297], [2.5, 8.381, 8.136], [2.096, 2.129, 6.471], [8.59, 2.023, 6.273], [5.281, 6.15, 12.356], [5.71, 4.23, 5.499], [5.738, 3.947, 8.763], [9.803, 5.428, 11.968], [8.127, 7.995, 10.414], [7.287, 0.833, 11.188], [0.722, 4.67, 12.234], [1.685, 7.072, 7.6], [0.053, 6.23, 5.862], [9.991, 10.393, 5.989], [1.025, 9.971, 6.214], [5.985, 2.395, 16.384], [6.66, 10.376, 8.45], [6.28, 5.552, 6.286], [3.852, 8.416, 7.254], [5.303, 1.534, 5.198], [3.381, 3.003, 6.046], [5.571, 2.79, 7.625], [1.128, 8.597, 5.386], [2.88, 3.101, 12.159], [5.718, 0.02, 5.645], [2.946, 6.941, 5.295], [10.597, 3.103, 18.113], [5.384, 8.262, 14.522], [6.797, 9.44, 21.75], [4.307, 4.346, 15.304], [1.024, 8.49, 15.672], [6.795, 4.193, 21.752], [8.35, 2.081, 13.986], [8.548, 3.867, 23.563], [8.547, 9.118, 23.563], [5.045, 5.307, 22.045], [10.006, 5.942, 17.591], [9.929, 0.307, 17.725], [10.423, 6.58, 19.431], [10.296, 9.441, 21.747], [1.554, 1.425, 23.51], [8.546, 10.556, 22.037], [8.434, 9.409, 18.312], [2.498, 4.226, 15.897], [6.723, 1.531, 19.458], [10.299, 1.466, 21.556], [5.048, 1.425, 23.51], [3.293, 4.194, 21.752], [3.018, 5.467, 17.656], [0.327, 2.086, 12.574], [5.048, 10.555, 22.038], [5.049, 10.602, 19.832], [1.544, 3.865, 23.57], [3.152, 2.671, 17.064], [7.194, 8.9, 14.219], [6.796, 6.717, 21.56], [3.296, 7.971, 23.142], [5.19, 2.748, 19.311], [3.296, 2.718, 23.137], [4.273, 1.23, 15.864], [10.297, 2.72, 23.138], [1.545, 5.423, 20.007], [3.18, 6.502, 19.433], [1.542, 9.118, 23.564], [1.546, 5.306, 22.045], [10.135, 1.56, 19.273], [6.891, 0.228, 17.889], [3.299, 1.471, 21.55], [1.478, 7.62, 18.688], [5.062, 9.51, 18.056], [5.042, 3.865, 23.566], [7.068, 6.588, 19.46], [2.265, 7.335, 16.718], [10.299, 4.19, 21.751], [8.539, 1.428, 23.507], [1.352, 0.67, 19.841], [1.552, 6.678, 23.514], [1.545, 10.557, 22.037], [2.676, 0.702, 14.802], [3.301, 6.721, 21.558], [3.295, 9.445, 21.755], [10.296, 6.717, 21.56], [8.548, 6.677, 23.516], [5.261, 1.375, 14.088], [8.908, 4.261, 17.679], [6.794, 1.468, 21.551], [5.048, 9.115, 23.563], [6.797, 7.969, 23.142], [8.177, 2.718, 18.878], [1.442, 5.952, 15.48], [10.297, 7.973, 23.139], [5.312, 9.815, 16.013], [8.521, 0.301, 19.954], [6.794, 2.72, 23.135], [8.548, 5.307, 22.043], [5.046, 6.674, 23.52], [8.884, 7.886, 19.504], [3.704, 7.508, 15.438], [3.22, 1.617, 19.196], [2.217, 7.397, 13.348], [8.43, 4.496, 15.788], [3.693, 6.063, 12.355], [9.408, 6.841, 15.382], [6.608, 8.26, 18.529], [4.184, 8.825, 13.144], [6.511, 3.526, 14.379], [0.844, 0.11, 15.87], [7.12, 5.427, 17.886], [3.629, 0.474, 12.582], [3.49, 0.182, 17.556], [7.574, 0.207, 15.369], [1.57, 3.352, 14.417], [5.17, 4.26, 17.612], [8.699, 5.358, 19.922], [3.898, 7.915, 18.198], [5.089, 5.767, 19.808], [9.934, 0.192, 14.247], [9.76, 6.535, 13.129]]}, "notes_on_the_results": {"known_limit": "Where our DFT code holds a lanthanide's 4f shell in the core, it uses pslibrary's PAW files with an added f projector. That projector was set by agreement with VASP, so a repeat in VASP isn't wholly independent. "}, "run_times": ["melt and quench of 2 cells with the learned potential PET-MAD, 64 runs (164 atoms): 1,934 to 5,823 s each on 4 vCPUs (AMD EPYC, Intel Xeon).", "r²SCAN relaxation in VASP, 128 runs (164 atoms): 898 to 4,539 s each on 16 vCPUs (AMD EPYC, Intel Xeon).", "HSE06 single point in VASP, 4 runs (164 atoms): 1,324 to 2,390 s each on 16 vCPUs (AMD EPYC, Intel Xeon)."]}